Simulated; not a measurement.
{"formula": "ZnIn2Te3Se", "space_group": "P1", "property": "point defect", "of": {"defect": "Fe on Zn's site"}, "method": {"name": "r²SCAN+rVV10 supercell at one k-point, searched from several starting structures in PBEsol, corrected for its size, and set against HSE06's band edges", "program": "VASP 6.6.1, with our DFT code for the band edges and the permittivity, and pydefect 0.10.1 for the correction", "known_error": "Twenty-nine levels of Ti to Cu, nearly all in tetrahedral semiconductors, were 0.2 eV from measured ones on average, but both in gaps of over 3.5 eV were 0.8 too high; formation energies were 0.5 eV off for Schottky and Frenkel pairs, nearly all in halides, and a like calculation of neutral oxygen vacancies was 0.8 eV off."}, "notes": ["Charges from +2 to −2 were calculated, in a supercell of 49 atoms whose images lie 11.3 Å apart. There, at one mean-value k-point, away from Γ, VASP relaxed 28 defect structures with PBEsol, and then, with r²SCAN+rVV10, the best at each charge that the defect held. A relaxation stops, often at its first step in the second functional, once it is predicted to gain under 4 meV more in the first or 8 meV in the second, and that gain is counted. One that runs out of steps may have up to 50 meV left. The size correction (after Kumagai and Oba) uses a static permittivity of 11.1 to 11.8 by axis.", "An electron that might trap itself beside it wasn't sought. Only the nearest neighbours are listed, so longer bonds may be left out.", "The remaining notes are on the crystal's structure and ground state.", "The gap in r²SCAN+rVV10 is typically 20 to 30% too narrow, by our tests.", "With spin–orbit coupling a gap in r²SCAN+rVV10 is usually too narrow, so it needn't be nearer the real one than the gap without."], "caution": "Some of these results are doubtful; see the notes after them.", "values": {"host_band_gap_eV": 1.64, "stable_charges": [1, 0, -1], "further_charges_may_be_stable": true, "transition_levels": [{"charges": "+1/0", "above_valence_band_eV": 0.3, "below_conduction_band_eV": 1.34}, {"charges": "0/-1", "above_valence_band_eV": 1.38, "below_conduction_band_eV": 0.26}], "formation_energy_with_fermi_level_at_valence_band_top_eV": {"+1": -0.02, "0": 0.28, "-1": 1.66, "-2": 4.07}, "formation_energy_with_fermi_level_in_mid_gap_eV": 0.28, "growth_for_these_energies": {"favours_the_defect": "most", "chemical_potentials_from_elements_at_0_K_eV": {"Fe": 0.0, "Zn": -0.91}, "in_equilibrium_with": ["the phases into which the crystal would decompose, in its place", "solid ZnIn₂Se₄ from the Materials Project", "solid ZnIn₂Te₄ from the Materials Project", "solid FeSe from the Materials Project", "solid In₂Te₃ from our own calculations"]}, "unpaired_electrons": {"+1": 5, "0": 4, "-1": 3}, "capture_of_a_carrier": {"charge_before": 1, "captures": "electron", "zero_phonon_line_eV": 1.35, "relaxation_energy_eV": 0.14, "mean_phonon_energy_meV": 19, "huang_rhys_factor": 7.2, "classical_barrier_to_nonradiative_capture_eV": 2.7, "emission_peak_if_radiative_eV": 1.21, "emission_width_at_300_K_eV": 0.2}}, "structure": {"cell": {"a": 6.047, "b": 6.06, "c": 7.409, "alpha": 65.96, "beta": 65.98, "gamma": 89.43}, "sites": [["Zn", "1a", 0, 0, 0], ["In", "1a", 0.2355, 0.7572, 0.4841], ["In", "1a", 0.4818, 0.5195, 0.9975], ["Te", "1a", 0.393, 0.3567, 0.7263], ["Te", "1a", 0.6425, 0.1416, 0.2621], ["Te", "1a", 0.8585, 0.9348, 0.7283], ["Se", "1a", 0.0877, 0.6283, 0.247]], "relaxed_in": "r²SCAN+rVV10", "starting_structure": "a calculated one from the Open Quantum Materials Database"}, "ground_state": {"method": "r²SCAN+rVV10", "program": "our DFT code", "energy_above_hull_meV_per_atom": 9, "magnetic_order": "none"}, "notes_on_the_results": {"notes": ["Aligned by the mean electrostatic potential, HSE06's valence-band top lies 0.21 eV below r²SCAN+rVV10's, and its conduction-band bottom 0.18 eV above r²SCAN+rVV10's, whose gap is 1.25 eV with the supercell's settings. These values leave out spin–orbit coupling, which narrows the ground state's gap by 0.21 eV. Unless it is said below, a deep level stays put while those edges move, so its depth changes by that edge's shift.", "At a charge of 0, with four unpaired electrons and 93% of the atoms' spin on one Fe, it has 1 Se at 2.43 Å and 3 Te at 2.63 Å, where Zn had 1 Se at 2.47 Å and 3 Te at 2.65 Å. At a charge of −1, with three unpaired electrons and 97% of the atoms' spin on one Fe, it has 1 Se at 2.40 Å and 3 Te at 2.60 Å, where Zn had 1 Se at 2.47 Å and 3 Te at 2.65 Å. At a charge of +1, with five unpaired electrons and 83% of the atoms' spin on one Fe, it has 1 Se at 2.40 Å and 3 Te at 2.61 Å, where Zn had 1 Se at 2.47 Å and 3 Te at 2.65 Å.", "These energies put the crystal 9 meV per atom above its competing phases of other formulas, which is within the functional's error, so it is taken as level with them, which narrows the chemical potentials' range or fixes them.", "At a charge of +1 the defect can capture an electron from the conduction-band bottom, which frees 1.35 eV. The atoms then move, by 2.0 amu^½ Å in mass-weighted distance, and give 0.14 eV to phonons, so the emission peaks at 1.21 eV. Of that relaxation, 0.05 eV is the correction for the cell's size, mostly for the ions' polarisation beyond it. The motion and its forces are only those within the cell. By the forces that set off that motion, the phonons' mean energy is 19 meV, and so the Huang–Rhys factor is 7.2. That makes the band 0.12 eV wide at half its height in the cold, and 0.20 eV at 300 K. The two states' parabolas cross 2.7 eV up, which is the classical barrier to capture without light. Any error in HSE06's gap passes into these energies. Stiff modes rule the phonons' mean energy, so the Huang–Rhys factor is a lower bound. This isn't the light of a transition within Fe's own d or f shells, which wasn't calculated. In our tests in GaN, this method's emission peaks were 0.15 to 0.9 eV too low.", "Where Fe has a partly filled d or f shell, its levels are less sure, since r²SCAN misplaces such a shell. At a charge of +2 a state with four unpaired electrons lay lowest in PBEsol, but had some of its charge in a band. So the one that was kept, with no unpaired electrons, may be an excited state, and that charge more stable than it seems.", "With the Fermi level at the valence-band top, the formation energy is 1.45 eV at a charge of +2. By these runs that charge is never stable, and in a larger cell the defect may not keep it.", "With the Fermi level less than 0.02 eV above the valence-band top its energy is below zero, so it would form until it had pushed the Fermi level back."]}, "run_times": {"this_property": ["Our DFT code, r²SCAN single point, 2 runs (7 atoms): 15 s (48 k-points) and 35 s (180 k-points) on 4 vCPUs (AMD EPYC).", "Our DFT code, r²SCAN single point with band energies (7 atoms, 48 k-points, bands at 196 k-points): 14 s on 16 vCPUs (AMD EPYC).", "Our DFT code, r²SCAN single point with band energies (7 atoms, 48 k-points, bands at 22 k-points): 16 s on 4 vCPUs (AMD EPYC).", "Our DFT code, HSE06 single point with band energies (7 atoms, 100 k-points, bands at 3 k-points): 2.4 min on 32 vCPUs (Intel Xeon).", "Our DFT code, r²SCAN single point with band energies (7 atoms, 100 k-points, bands at 4 k-points): 20 s on 4 vCPUs (Intel Xeon).", "Our DFT code, r²SCAN DFPT Γ-point phonons, permittivity and Born charges with their ground state (7 atoms, 120 k-points, 448-point k-mesh for the density and further k-points of its own for the field's response): 4.7 min on 16 vCPUs (Intel Xeon).", "pydefect, finite-size charge corrections, 29 runs: 2 s each on 4 vCPUs (Intel Xeon), summing to 58 s.", "Its runs, timed or not, include those on the perfect crystal, and any on an element, but not those behind its hull of competing phases."]}}